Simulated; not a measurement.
{"formula": "Ag2MoO4", "space_group": "Cm", "property": "spin–orbit splittings at the band edges", "method": {"name": "r²SCAN with spin–orbit coupling", "program": "dft", "known_error": "In our tests on 11 semiconductors with no atom heavier than tellurium, r²SCAN's split-off energies were typically 5% under the measured ones (in Carrier and Wei, arXiv:cond-mat/0403409), while its gaps are usually too narrow, and its spin splittings have had only one test against measurement (Sakano et al., arXiv:1205.3005)."}, "notes": ["The bands, and so the gap, were made self-consistent with spin–orbit coupling, with no atom moved.", "Coordinates of k are in the reciprocal axes of the conventional cell.", "The remaining notes are on the crystal's structure and ground state.", "r²SCAN puts Cu's and Ag's filled d levels too high, so such a compound's gap is typically 0.8 to 1.5 eV too narrow, and can close."], "values": {"r²SCAN_gap_without_the_coupling_eV": 1.97, "r²SCAN_gap_with_the_coupling_eV": 1.92, "valence_top_at": "near k = (0.76, 0.02, −0.33)", "conduction_bottom_at": "Γ", "valence_spin_splitting_meV": 42, "conduction_spin_splitting_meV": 0, "conduction_spin_splitting_coefficient_α_eV_Å": 0.05}, "measured": ["Measured on Ag2MoO4 (Fd-3m): optical gap 3.38 eV (the highest of five samples, the lowest being 3.30 eV, at an unstated temperature, by diffuse reflectance, on a powder)."], "structure": {"cell": {"a": 5.612, "b": 9.309, "c": 3.966, "beta": 105.6}, "sites": [["Ag", "4b", 0, 0.1857, 0], ["Mo", "2a", 0.4608, 0, 0.4516], ["O", "2a", 0.1295, 0, 0.3884], ["O", "2a", 0.4673, 0, 0.0074], ["O", "4b", 0.1163, 0.3314, 0.5834]], "relaxed_in": "r²SCAN", "starting_structure": "a calculated one from the Alexandria database"}, "ground_state": {"method": "r²SCAN", "program": "dft", "energy_above_hull_meV_per_atom": 52, "magnetic_order": "none"}, "notes_on_the_results": {"notes": ["Without the coupling, neither edge is a threefold level that lies clear of the other bands, so no split-off energy is given.", "Spins at the valence edge: the band's two branches lie 42 meV apart. The edge is a valley away from the k-points at which time reversal makes them meet, so it has no linear coefficient. Of such points the band comes nearest to the edge at the zone-boundary point k = (0, 1, 0.5), 45 meV lower, near which its branches part by 2αk, with α of 0.19 eV Å along [0 1 0], 0.11 roughly along [0 0 1], and next to nothing at right angles to both.", "Spins at the conduction edge: the band's two branches lie within 1 meV of each other. Near Γ they part by 2αk, with a linear coefficient α of 0.05 eV Å roughly along [1 0 1], under 0.05 along [0 1 0], and next to nothing at right angles to both. The spins turn the opposite way to k as k goes round the point, in Dresselhaus's pattern. Their component along any one axis makes up at most 82% of their squared length, with each direction of k weighted by its splitting squared. Rashba's pattern makes up 14% of the spins' squared length, with the same weights.", "The remaining notes are on the crystal's structure and ground state.", "The crystal lies 52 meV per atom above another structure of this formula, a measured one (COD 7222296) in space group Fd-3m."]}, "run_times": {"this_property": ["r²SCAN+SOC single point with band energies (7 atoms, 96 k-points, with a search for the band edges over many further k-points): 14 s on 16 vCPUs (AMD EPYC)."]}}